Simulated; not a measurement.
{"title": "Al(CH₃)₃(g) → Al(CH₃)₂* + CH₃*, at an atom of a step's edge and a top atom bonded to it (bare Si and bare C) on otherwise H-covered 4H-SiC(000-1) with bilayer steps", "sort": "dissociative adsorption", "process": "epitaxy on 4H-SiC from the vapour, or its doping, pretreatment or contamination", "equation": "Al(CH₃)₃(g) → Al(CH₃)₂* + CH₃*", "surface": "H-covered 4H-SiC(000-1) with bilayer steps: the face that ends in C, with a strip of the top bilayer, four zigzag chains wide, that runs along ⟨11-20⟩ and repeats every eight. The slab is two atomic layers thinner between the strips. The site is at the edge that ends in atoms with one dangling bond each. At the other edge, a top atom of Si is bonded to the lower terrace, and one of C bears two H. The terraces are far narrower than an off-axis wafer's, and only one of the polytype's two sorts of bilayer is on top. Each dangling bond bears H, except at the reacting site. The site is an atom of a step's edge and a top atom bonded to it (Si and C), which are bare. What it costs to uncover a site isn't counted. In the equation, * marks a group on the surface.", "molecules": ["trimethylaluminium"], "series": [{"series": "dissociative adsorption, as the site changes (reaction: Al(CH₃)₃(g) → Al(CH₃)₂* + CH₃*; crystal: 4H-SiC; face: (000-1) with bilayer steps; cover of the other sites: H)", "what_changes": "the site", "here": "at an atom of a step's edge and a top atom bonded to it (bare Si and bare C)"}, {"series": "dissociative adsorption, as the reaction changes (crystal: 4H-SiC; face: (000-1) with bilayer steps; cover of the other sites: H; at an atom of a step's edge and a top atom bonded to it (bare Si and bare C))", "what_changes": "the reaction", "here": "Al(CH₃)₃(g) → Al(CH₃)₂* + CH₃*"}, {"series": "dissociative adsorption, as the face changes (reaction: Al(CH₃)₃(g) → Al(CH₃)₂* + CH₃*; crystal: 4H-SiC; cover of the other sites: H; site: an atom of a step's edge and a top atom bonded to it)", "what_changes": "the face", "here": "(000-1) with bilayer steps, at an atom of a step's edge and a top atom bonded to it (bare Si and bare C)"}], "method": {"slab": "The slab has 6 atomic layers, and was built at the bulk's r²SCAN+rVV10 lattice constants. Its lowest two layers are held, as is the underside's ending of H. The top's reconstruction and cover were chosen, and weren't tested against others. For this record DFT relaxed all but the 96 held atoms of the slab's 230 (Si₈₀C₈₀H₇₀), in a periodic cell of 12.30 by 21.30 Å at 90° (2.62 nm²) that is 25 Å high.", "dft": "Plane-wave PAW DFT in our DFT code, with a cutoff of 510 eV (around which the plane waves fade out), the single k-point (0.25, 0.25), Gaussian smearing of 0.02 eV and a dipole correction. Each gas is one molecule in a box, at the same cutoff. Structures were converged on r²SCAN+rVV10's own forces, to 0.03 eV/Å unless a doubt says otherwise, by our optimiser, in which a learned potential only chooses the next point. Each energy is then a single point with a search for lower electronic states, magnetic ones included. The values in HSE06-D3(BJ), rev-vdW-DF2, RPBE and ωB97M-V are such single points on r²SCAN+rVV10's structures, and not those methods' own minima or saddles. RPBE has no dispersion term, so can put a state that dispersion binds, as it does a large adsorbed molecule, far too high.", "search": "Paths were searched with the potential PET-MAD (PET-MAD-S 1.6, learned from r²SCAN without spin), with D3(BJ) added. From 2 choices of reacting atoms it relaxed 80 poses with the bonds half made, tried to climb from 16 of them to saddles, and drove the bonds from 10 other starts, and found 6 paths, repeats included. The choices were of these sorts: Al(CH₃)₂ goes to the Si atom and CH₃ to the C atom; Al(CH₃)₂ goes to the C atom and CH₃ to the Si atom. One of the lowest paths was then tried in DFT. A lower path, or another reaction altogether, may exist. Any barrier between the gas and the path's start wasn't searched for in DFT."}, "known_errors": ["This sort of step missed our check against measurements. Against 3 measured activation energies of hydrides' and HCl's sticking on Si(001) and Ge(001), with zero-point terms added and the lowest of our mechanisms for each, r²SCAN+rVV10 was off by 0.33 eV on average (98% of their mean size), and too low in each. On the same structures the error was 0.26 eV (77%) in HSE06-D3(BJ), 0.21 eV (62%) in rev-vdW-DF2, 0.19 eV (57%) in RPBE. An apparent activation energy of sticking is only a rough measure of the saddle's energy from the gas.", "In 94 random steps of this kind, a second search with two to four times the tries found a path more than 0.1 eV lower, or one with no barrier, in 6, where barriers averaged 1.0 eV. Six slower ones hadn't ended, and neither search can find a mechanism that wasn't among its routes.", "On our structures, mostly of non-metals, VASP's single points repeated 133 of r²SCAN+rVV10's barriers to 0.008 eV on average (1% of their mean size), and 159 reaction energies to 0.012 eV (1%). A finer k-mesh moved such values by under 0.01 eV on average (under 1%), and by 0.17 eV at most.", "Energies are electronic ones, extrapolated to no smearing, with no zero-point, thermal or entropy terms and no spin–orbit coupling. They hold for this slab and coverage, and the slab's size wasn't varied for this case."], "reacting_bonds": {"site_and_mechanism": "Al(CH₃)₂ goes to the C atom and CH₃ to the Si atom", "bonds_to_form": ["Al231–C2", "C232–Si19"], "bonds_to_break": ["Al231–C232"]}, "outcome": "No barrier was found along this path. DFT followed it downhill to the reacted state. It starts 0.53 eV below the reactants apart, with the gas's nearest atom 2.6 Å from one of the surface's. The gas can also stay whole, as the adsorbed complex, and the barrier from that is unknown.", "values": [{"quantity": "barrier from the path's start to its end", "definition": "No saddle was found, in r²SCAN+rVV10. The other methods didn't test that.", "eV": {"r²SCAN+rVV10": 0.0}}, {"quantity": "adsorption energy", "definition": "The energy of the adsorbed complex less that of the reactants apart. It's negative where the gas binds, before it reacts. Only places near the reacting sites were searched.", "eV": {"r²SCAN+rVV10": -1.67, "HSE06-D3(BJ)": -1.81, "rev-vdW-DF2": -1.54, "RPBE": -0.71, "ωB97M-V": -1.73}, "agreement": "The slab's 4 methods with dispersion agree on the sign, and span 0.27 eV, or 16% of r²SCAN+rVV10's value. RPBE, without dispersion, has the same sign as r²SCAN+rVV10."}, {"quantity": "reaction energy", "definition": "The energy of the path's end less that of the reactants apart. It's negative where the step releases energy. The product is the minimum in which this path ends, and may not be the lowest.", "eV": {"r²SCAN+rVV10": -3.28, "HSE06-D3(BJ)": -3.51, "rev-vdW-DF2": -3.08, "RPBE": -2.02, "ωB97M-V": -3.47}, "agreement": "The slab's 4 methods with dispersion agree on the sign, and span 0.43 eV, or 13% of r²SCAN+rVV10's value. RPBE, without dispersion, has the same sign as r²SCAN+rVV10."}], "states": {"about": "All of these are r²SCAN+rVV10's, unless a key names another method. An atom's number is its place in the cell, and a bonded neighbour is any atom within about 1.3 times the sum of the covalent radii, which at a saddle can be a mere contact. Energies count from the surface before the step, with any arriving gas far away. Stiff vibrations are the harmonic ones above 1300 cm⁻¹, of the atoms around the reacting bonds alone. A slab's gap and edges are those of the whole thin slab at its k-points, surface states and underside included, so they aren't the material's own. Those points omit Γ, so they can overstate even the slab's gap, and serve only to compare states. Where a molecule has no bound empty level, its LUMO is a state of its box. The dipole is the whole cell's, and is positive where its positive end is on top.", "in_order": [{"state": "the surface before the step", "is": "a minimum", "bonded_neighbours_Å": {"C2": "Si19 1.74, Si18 1.82, Si22 1.85", "Si19": "C2 1.74, C3 1.83, C47 1.83"}, "bader_charges_e": {"C2": -2.78, "Si19": 2.72}, "gap_eV": {"r²SCAN+rVV10": 2.13, "HSE06-D3(BJ)": 2.8}, "band_edges_from_the_vacuum_eV": {"r²SCAN+rVV10": {"highest_filled": -4.41, "lowest_empty": -2.27}, "HSE06-D3(BJ)": {"highest_filled": -4.8, "lowest_empty": -2.0}}, "dipole_e_Å": 2.28}, {"state": "the arriving gas", "is": "a molecule of AlC₃H₉", "lengths_Å": {"Al231–C232": 1.95}, "stiff_vibrations_per_cm": [1443, 1447, 3010, 3071, 3097], "bonded_neighbours_Å": {"Al231": "C240 1.95, C236 1.95, C232 1.95", "C232": "H234 1.09, H235 1.09, H233 1.10, Al231 1.95"}, "bader_charges_e": {"Al231": 2.35, "C232": -0.75}, "homo_lumo_gap_eV": {"r²SCAN+rVV10": 5.76, "HSE06-D3(BJ)": 6.41}}, {"state": "the adsorbed complex", "is": "a minimum off the path, the lowest that was found with the gas whole, which may lie at another site", "energy_eV": -1.67, "lengths_Å": {"Al231–C232": 2.0, "Al231–C2": 2.14, "Al231–Si18": 3.25}, "stiff_vibrations_per_cm": [1455, 1459, 2975, 3038, 3049], "bonded_neighbours_Å": {"C2": "Si19 1.77, Si18 1.86, Si22 1.91, Al231 2.14", "Si18": "H213 1.49, C2 1.86, C1 1.87, C46 1.90", "Al231": "C240 2.00, C236 2.00, C232 2.00, C2 2.14", "C232": "H233 1.10, H235 1.10, H234 1.10, Al231 2.00"}, "bader_charges_e": {"C2": -2.87, "Si18": 2.88, "Al231": 2.39, "C232": -0.66, "sum over the atoms from the gas": -0.03}, "gap_eV": {"r²SCAN+rVV10": 2.19, "HSE06-D3(BJ)": 2.87}, "dipole_e_Å": 1.35}, {"state": "the path's start", "is": "no minimum, but the point from which DFT's free relaxation began, as the potential's search placed it", "energy_eV": -0.53, "lengths_Å": {"Al231–C2": 3.55, "C232–Si19": 3.97, "Al231–C232": 1.96}}, {"state": "the path's end", "is": "a minimum", "energy_eV": -3.28, "lengths_Å": {"Al231–C2": 1.95, "C232–Si19": 1.9, "Al231–C232": 3.27}, "stiff_vibrations_per_cm": [1449, 1450, 2967, 3077, 3131], "bonded_neighbours_Å": {"C2": "Si18 1.87, Si22 1.87, Si19 1.87, Al231 1.95", "Si19": "C2 1.87, C3 1.87, C232 1.90, C47 1.91", "Al231": "C2 1.95, C236 1.96, C240 1.96", "C232": "H233 1.09, H235 1.09, H234 1.10, Si19 1.90"}, "bader_charges_e": {"C2": -2.95, "Si19": 2.9, "Al231": 2.35, "C232": -0.72, "sum over the atoms from the gas": 0.05}, "gap_eV": {"r²SCAN+rVV10": 3.29, "HSE06-D3(BJ)": 3.89}, "dipole_e_Å": 2.41}]}, "structures": {"about": "Positions in Å of the reacting groups and the atoms that hold them, with the vacuum along +z. The slab is periodic in its plane, so two bonded atoms may be printed a cell apart. The minima and saddles are r²SCAN+rVV10's.", "the path's start": "C2 4.61 9.70 13.21; C3 7.69 9.72 13.13; Si18 3.11 8.87 12.55; Si19 6.09 9.18 12.44; Si22 4.61 11.47 12.59; C47 6.16 8.87 10.63; Al231 5.22 8.54 16.50; C232 6.22 7.01 15.77; H233 7.20 7.26 15.36; H234 6.40 6.32 16.60; H235 5.66 6.44 15.02; C236 3.41 8.22 17.16; H237 3.50 7.75 18.15; H238 2.82 9.13 17.31; H239 2.82 7.53 16.55; C240 6.25 10.01 17.30; H241 6.91 9.57 18.07; H242 6.92 10.54 16.62; H243 5.63 10.75 17.81", "the path's end": "C2 4.59 9.75 13.17; C3 7.69 9.75 13.12; Si18 3.08 8.89 12.51; Si19 6.13 8.87 12.58; Si22 4.61 11.51 12.53; C47 6.15 8.86 10.67; Al231 4.52 9.65 15.12; C232 6.12 7.25 13.57; H233 6.87 6.51 13.31; H234 6.35 7.55 14.60; H235 5.14 6.77 13.59; C236 3.32 8.42 16.05; H237 3.89 7.80 16.75; H238 2.61 8.98 16.67; H239 2.74 7.75 15.41; C240 5.59 10.80 16.29; H241 5.64 10.40 17.30; H242 6.61 10.98 15.94; H243 5.12 11.79 16.37"}, "run_times": ["relaxations with the learned potential PET-MAD and D3(BJ) (230 atoms): 66 s on 8 vCPUs (AMD EPYC).", "search for the step's paths with the learned potential PET-MAD and D3(BJ) (243 atoms): 7,940 s on 16 vCPUs (AMD EPYC).", "r²SCAN+rVV10 relaxation in our DFT code, with the learned potential PET-MAD choosing the steps, 2 runs (230 to 243 atoms): 123 to 257 s each on 16 vCPUs (Intel Xeon).", "r²SCAN+rVV10 single point in our DFT code, with a search for lower electronic states, 4 runs (230 to 243 atoms): 225 to 326 s each on 16 vCPUs (AMD EPYC).", "r²SCAN+rVV10 relaxation of a molecule in our DFT code, with the learned potential PET-MAD choosing the steps (13 atoms): 23 s on 8 vCPUs (AMD EPYC).", "r²SCAN+rVV10 single point of a molecule in our DFT code, with a search for lower electronic states (13 atoms): 24 s on 8 vCPUs (AMD EPYC).", "r²SCAN+rVV10 search for saddles and their ends in our DFT code, with the learned potential PET-MAD choosing the steps (243 atoms): 751 s on 16 vCPUs (AMD EPYC).", "rev-vdW-DF2 single point of a molecule in our DFT code, with a search for lower electronic states (13 atoms): 16 s on 8 vCPUs (AMD EPYC).", "RPBE single point of a molecule in our DFT code, with a search for lower electronic states (13 atoms): 10 s on 8 vCPUs (AMD EPYC).", "HSE06-D3(BJ) single point of a molecule in our DFT code, with a search for lower electronic states (13 atoms): 24 s on 8 vCPUs (AMD EPYC).", "ωB97M-V single point of a molecule in our DFT code, with a search for lower electronic states (13 atoms): 51 s on 8 vCPUs (AMD EPYC).", "rev-vdW-DF2 single point in our DFT code, with a search for lower electronic states (230 atoms): 135 s on 16 vCPUs (AMD EPYC).", "RPBE single point in our DFT code, with a search for lower electronic states (230 atoms): 126 s on 16 vCPUs (Intel Xeon).", "HSE06-D3(BJ) single point in our DFT code, with a search for lower electronic states (230 atoms): 30 s on one H200.", "ωB97M-V single point in our DFT code, with a search for lower electronic states (230 atoms): 111 s on one H200.", "rev-vdW-DF2 single points on 2 structures in our DFT code, with a search for lower electronic states (243 atoms): 350 s on 16 vCPUs (AMD EPYC).", "RPBE single points on 2 structures in our DFT code, with a search for lower electronic states (243 atoms): 149 s on 16 vCPUs (AMD EPYC).", "HSE06-D3(BJ) single points on 2 structures in our DFT code, with a search for lower electronic states (243 atoms): 60 s on one H200.", "ωB97M-V single points on 2 structures in our DFT code, with a search for lower electronic states (243 atoms): 174 s on one H200.", "r²SCAN+rVV10 force constants by finite differences in our DFT code, 3 runs (230 to 243 atoms): 1,244 to 2,549 s each on 16 vCPUs (AMD EPYC).", "r²SCAN+rVV10 force constants by finite differences in our DFT code (13 atoms): 178 s on 8 vCPUs (AMD EPYC)."]}